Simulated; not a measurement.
{"formula": "AgMn3I8", "space_group": "C2/m", "property": "band gap", "method": {"name": "HSE06, without phonons or spin–orbit coupling", "program": "dft", "known_error": "In our tests HSE06 and r²SCAN disagreed on which magnets are half-metals, as on Co₂MnSi and Co₂FeSi, and we have no test of one spin's gap against measurement."}, "notes": ["HSE06 exaggerates a metal's splitting of the spins, and can make a half-metal of one that really has no such gap, or no moments.", "The calculation keeps the crystal's symmetry, so it could miss a gap that needs orbitals or charges to order, or atoms to pair.", "The remaining notes are on the crystal's structure and ground state.", "r²SCAN+U+rVV10 can choose the wrong magnetic order, or give one to a crystal that really has none."], "caution": "The crystal's structure or ground state is in some doubt; see the notes after the results.", "structure": {"cell": {"a": 14.311, "b": 8.279, "c": 8.319, "beta": 125.17}, "sites": [["Ag", "2a", 0, 0, 0], ["Mn", "2b", 0, 0.5, 0], ["Mn", "4e", 0.25, 0.25, 0], ["I", "4i", 0.2508, 0, 0.2456], ["I", "4i", 0.2504, 0, 0.7526], ["I", "8j", 0.0025, 0.2549, 0.7534]], "relaxed_in": "r²SCAN+U+rVV10 (U = 1.7 eV on Mn)", "starting_structure": "a calculated one from the Alexandria database"}, "values": {"band_gap_eV": 0.0, "gap_of_one_spin_eV": 3.33, "sizes_of_the_largest_moments_within_atomic_spheres_μB": {"Mn": 4.62, "Ag": 0.14}}, "ground_state": {"method": "r²SCAN+U+rVV10", "program": "dft", "energy_above_hull_meV_per_atom": 19, "band_gap_eV": 0.0, "band_gap_with_spin_orbit_eV": 0.0, "magnetic_order": "ferromagnetic", "kind_of_order_is_decided_in_this_method": false}, "notes_on_the_results": {"notes": ["It is a half-metal in HSE06: the minority spin has a gap of 3.33 eV, with the Fermi level about 0.3 eV above the gap's lower edge.", "In r²SCAN+U+rVV10 it isn't a half-metal.", "The remaining notes are on the crystal's structure and ground state.", "The crystal's structure is within 0.1 Å of space group R-3m.", "The magnetic order is undecided, since the lowest states are too close to rank with confidence.", "The ground state's Fermi level lies about 0.3 eV below a gap of about 2.5 eV, with 1 hole between them for every 12 atoms.", "The crystal comes out as a metal with its U, which suits insulators: a U favours moments, and an order of charges or orbitals that would open a gap can be missed.", "Spin–orbit coupling takes the ground state's density of states at the Fermi level from 0.36 to 0.53 per eV per atom. So large a change may come from a sharp peak, and is then unreliable."]}, "run_times": {"this_property": ["HSE06 single point with band energies, 2 runs (12 atoms, 48 k-points, bands at 8 k-points, spin-polarised): 2.4 to 2.5 min each on 32 vCPUs (Intel Xeon).", "PBEsol+U single point, 2 runs (12 atoms, 9 k-points, spin-polarised): 8 to 10 s each on 4 vCPUs (Intel Xeon).", "PBEsol+U search for the lowest filling of the orbitals (12 atoms, 9 k-points, spin-polarised, light settings): 16 s on 4 vCPUs (Intel Xeon).", "Together these used 2.6 vCPU-hours."]}}